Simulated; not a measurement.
{"formula": "MnPd12Pt3", "space_group": "P4/mmm", "property": "relaxed structure and formation energy", "method": {"name": "r²SCAN", "program": "dft", "known_error": "On magnetic metals in our tests, it missed measured formation enthalpies by 0.08 eV per atom and volumes by 2% on average. Its competing phases and elements may have used any of our builds. Put on one zero, their energies agreed within 0.13 meV per atom in nine of ten, but about one magnetic run in fifty ended in another state."}, "notes": ["A learned potential took the relaxation's first steps, and DFT finished it. No distortion of lower symmetry was looked for, except any that an order of spins or orbitals brings, so the crystal may be unstable against one.", "The values with spin–orbit coupling rest on a further run, with no atom moved and the spins started along c. All the others leave it out.", "The hull is built from a list of measured and predicted phases of these elements, in the same method. Most of those were relaxed by a learned potential and then loosely by DFT, which in a few left the potential's cell as it was.", "In our tests the cohesive energies of 22 transition metals missed by 0.4 eV per atom on average, and a compound carries its elements' errors in proportion.", "The states at the Fermi level are averaged over about 0.1 eV.", "A label such as Pd1 counts that element's sites, in the structure's order.", "The formation energy is relative to antiferromagnetic δ-Mn (lower in r²SCAN than its usual form), fcc Pd (ferromagnetic in r²SCAN, unlike the real metal; the moments lower that metal by about 10 meV per Pd atom) and fcc Pt.", "Our list of phases has no other structure of this formula, so none was compared.", "r²SCAN can give a metal moments that are too large, or that the real one lacks, and can choose the wrong order."], "values": {"formation_energy_eV_per_atom": -0.108, "energy_above_hull_meV_per_atom": 21, "cohesive_energy_eV_per_atom": 4.45, "band_gap_eV": 0.0, "states_at_fermi_level_per_eV_per_atom": 1.33, "unenhanced_sommerfeld_coefficient_mJ_per_K2_per_mol_of_atoms": 3.14, "density_g_per_cm3": 13.29, "volume_Å3_per_atom": 14.98, "magnetic_order": "ferromagnetic", "kind_of_order_is_decided_in_this_method": true, "net_moment_μB_per_formula_unit": 8.98, "formation_energy_with_spin_orbit_eV_per_atom": -0.113, "band_gap_with_spin_orbit_eV": 0.0, "states_at_fermi_level_with_spin_orbit_per_eV_per_atom": 1.35, "dimensions_of_bonding": 3, "is_polar": false, "nearest_neighbours_Å": {"Mn–Pd": 2.75, "Pd–Pd": 2.75, "Pd–Pt": 2.76}, "neighbours": {"Mn": "12 Pd (8 at 2.75 and 4 at 2.76 Å) [cuboctahedron]", "Pd1": "8 Pd at 2.75 Å and 4 Mn at 2.76 Å [cuboctahedron]", "Pd2, Pd3 and Pd5": "4 Pt at 2.76 to 2.77 Å and 8 Pd at 2.76 to 2.79 Å [cuboctahedron]", "Pd4": "2 Mn at 2.75 Å, 8 Pd (2 at 2.75, 4 at 2.76 and 2 at 2.77 Å) and 2 Pt at 2.81 Å [cuboctahedron]", "Pt1 and Pt2": "12 Pd at 2.76 to 2.81 Å [cuboctahedron]"}, "shortest_distances_of_other_pairs_Å": {"Mn–Mn": 3.9, "Pt–Pt": 3.9, "Mn–Pt": 3.96}, "lowest_mixture_of_other_formulas": [{"formula": "Pd", "share_of_atoms": 0.75}, {"formula": "MnPt3", "space_group": "Pm-3m", "share_of_atoms": 0.25, "formation_energy_eV_per_atom": -0.515, "structure_is_from": "the Materials Project"}], "energy_above_that_mixture_meV_per_atom": 21}, "structure": {"cell": {"a": 3.901, "c": 15.742}, "sites": [["Mn", "1a", 0, 0, 0], ["Pd", "1c", 0.5, 0.5, 0], ["Pd", "1d", 0.5, 0.5, 0.5], ["Pd", "2h", 0.5, 0.5, 0.2484], ["Pd", "4i", 0, 0.5, 0.1234], ["Pd", "4i", 0, 0.5, 0.3752], ["Pt", "1b", 0, 0, 0.5], ["Pt", "2g", 0, 0, 0.2515]], "relaxed_in": "r²SCAN", "before_relaxation": {"source": "a calculated one from the Alexandria database", "space_group": "P4/mmm", "cell": {"a": 3.936, "c": 15.831}, "sites": [["Mn", "1a", 0, 0, 0], ["Pd", "1c", 0.5, 0.5, 0], ["Pd", "1d", 0.5, 0.5, 0.5], ["Pd", "2h", 0.5, 0.5, 0.248], ["Pd", "4i", 0, 0.5, 0.1226], ["Pd", "4i", 0, 0.5, 0.3749], ["Pt", "1b", 0, 0, 0.5], ["Pt", "2g", 0, 0, 0.2508]]}}, "run_times": {"relaxation_and_ground_state": ["The learned potential PET-OMat, first guess at the structure, which DFT may not use (16 atoms): 7 s on 4 vCPUs (Intel Xeon).", "r²SCAN single point, 3 runs (16 atoms, spin-polarised): from 28 s (32 k-points) to 85 s (200 k-points, light settings) on 4 vCPUs (Intel Xeon), summing to 3.2 min.", "r²SCAN single point, 14 runs (spin-polarised): from 12 s (16 atoms, 243 k-points, light settings) to 9.3 min (64 atoms, 288 k-points) on 16 vCPUs, summing to 26 min.", "r²SCAN relaxation, 5 runs (spin-polarised): from 37 s (16 atoms, 196 k-points, 5 steps) to 17 min (64 atoms, 288 k-points, 5 steps) on 16 vCPUs, summing to 23 min.", "r²SCAN single point with band energies (16 atoms, 1,152 k-points, bands at 111 k-points, spin-polarised): 50 s on 16 vCPUs (AMD EPYC).", "r²SCAN single point with density of states (16 atoms, 98 k-points, 784-point k-mesh for the density of states, spin-polarised): 33 s on 16 vCPUs (AMD EPYC).", "r²SCAN+SOC single point with density of states (16 atoms, 98 k-points, 784-point k-mesh for the density of states): 2.5 min on 16 vCPUs (Intel Xeon).", "Together these used 14 vCPU-hours."]}}